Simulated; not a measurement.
{"formula": "MgSn2O5", "space_group": "Cmcm", "property": "dielectric response", "method": {"name": "r²SCAN perturbation theory, at 0 K", "program": "dft", "known_error": "In our tests against measurements, in r²SCAN, electronic permittivities of main-group and closed-shell compounds were typically 4% too high (65 crystals), and static ones under 20 were 4% off (85, mostly measured at room temperature)."}, "notes": ["The indices and the reflectance, at normal incidence, hold well below the gap and above the vibrations, and the polarisability is by Clausius and Mossotti's relation. A single permittivity is a mean over directions, and the single index and the reflectance follow from the mean electronic permittivity. The principal indices are listed lowest first, and the birefringence is their spread.", "Tensors have x along a and y in the plane of a and b, and a Born tensor is that of the atom at its site's listed position, with a row for each direction of the field. An element's sites are numbered in the structure's order.", "The listed frequencies are harmonic, at Γ and transverse, with each degenerate set given once. Stability away from Γ wasn't calculated.", "The values leave out spin–orbit coupling.", "The remaining notes are on the crystal's structure and ground state.", "The gap in r²SCAN is typically 20 to 30% too narrow, by our tests."], "structure": {"cell": {"a": 3.941, "b": 10.319, "c": 10.214}, "sites": [["Mg", "4c", 0, 0.1877, 0.25], ["Sn", "8f", 0, 0.1356, 0.5666], ["O", "4c", 0, 0.7745, 0.25], ["O", "8f", 0, 0.0516, 0.1151], ["O", "8f", 0, 0.3059, 0.0642]], "relaxed_in": "r²SCAN", "starting_structure": "a calculated one from the Materials Project"}, "values": {"static_permittivity": 9.34, "electronic_permittivity": 3.52, "ionic_permittivity": 5.82, "refractive_index": 1.88, "principal_refractive_indices": [1.86, 1.873, 1.894], "birefringence": 0.034, "reflectance_below_the_gap": 0.093, "electronic_polarisability_Å3_per_formula_unit": 11.3, "static_permittivity_tensor": [[9.12, 0, 0], [0, 8.14, 0], [0, 0, 10.8]], "electronic_permittivity_tensor": [[3.46, 0, 0], [0, 3.59, 0], [0, 0, 3.51]], "born_charges_e": [{"site": "Mg", "mean": 2.09, "tensor": [[1.84, 0, 0], [0, 2.05, 0], [0, 0, 2.38]]}, {"site": "Sn", "mean": 3.98, "tensor": [[4.04, 0, 0], [0, 4.09, 0.05], [0, 0.3, 3.82]]}, {"site": "O1", "mean": -2.06, "tensor": [[-1.78, 0, 0], [0, -1.47, 0], [0, 0, -2.94]]}, {"site": "O2", "mean": -1.82, "tensor": [[-1.17, 0, 0], [0, -2.4, 0.08], [0, -0.01, -1.89]]}, {"site": "O3", "mean": -2.17, "tensor": [[-2.89, 0, 0], [0, -1.97, -0.28], [0, -0.15, -1.65]]}], "infrared_active_frequencies_cm-1": [88, 161, 219, 248, 263, 325, 353, 353, 373, 374, 390, 412, 514, 585, 602, 627, 672, 696], "permittivity_that_each_adds": [0.25, 0.03, 0.02, 0.75, 1.52, 0.08, 0.0, 0.24, 0.73, 0.04, 0.05, 0.94, 0.49, 0.09, 0.39, 0.03, 0.03, 0.14], "other_optical_frequencies_cm-1": [93, 125, 138, 152, 155, 166, 194, 203, 225, 233, 254, 311, 314, 356, 379, 380, 383, 426, 441, 550, 583, 593, 644, 706, 708, 752, 754], "highest_polar_longitudinal_frequency_cm-1": 766}, "ground_state": {"method": "r²SCAN", "program": "dft", "energy_above_hull_meV_per_atom": 57, "magnetic_order": "none"}, "notes_on_the_results": {"notes": ["Of the 5.82 that the ions add to the mean permittivity, 1.52 comes from the vibration at 263 cm⁻¹ (kinetic energy 85% O), 0.94 from that at 412 cm⁻¹ (70% O, 18% Mg and 11% Sn) and 0.75 from that at 248 cm⁻¹ (78% O and 20% Mg). The lowest vibration that adds 0.1 or more is at 88 cm⁻¹ (78% Sn and 21% O), and adds 0.25. The polar vibrations' mean frequency, weighted by what each adds and taken over inverse squares, is 260 cm⁻¹.", "The lowest optical vibration's kinetic energy is 78% Sn and 21% O, and the highest one's 95% O.", "The structure's symmetry forbids piezoelectricity."]}, "run_times": {"this_property": ["r²SCAN DFPT Γ-point phonons, permittivity and Born charges with their ground state (16 atoms, 80 k-points, further k-points of its own for the field's response): 88 s on 4 vCPUs (Intel Xeon 6975P-C)."]}}